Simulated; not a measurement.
{"formula": "CsCrP2Se6S", "space_group": "C2", "property": "effective masses", "method": {"name": "r²SCAN+rVV10 without spin–orbit coupling or phonons, as the bare bands' conductivity masses, averaged over each edge's carriers at 300 K", "program": "The DFT code and BoltzTraP2 26.3.1", "known_error": "We have no test on magnets or on bands as narrow as its holes', whose masses depend strongly on the functional, and whose real carriers often hop as small polarons."}, "notes": ["A carrier's mass is the harmonic mean over directions.", "The distance to the next band is the least at one k-point, among the states within 0.1 eV of the edge.", "The moments are held in their order, which a real crystal may have lost at 300 K. Another order, even of nearly the same energy, can halve or double a heavy mass.", "The remaining notes are on the crystal's structure and ground state.", "Without a U, the gap in r²SCAN+rVV10 of a compound with moments on an open d shell can be several times too narrow.", "r²SCAN+rVV10 can choose the wrong magnetic order, or give one to a crystal that really has none."], "values": {"electron_mass_mₑ": 1.4, "electron_masses_by_direction_mₑ": {"at 7° from the normal to the bc plane": 0.81, "along b": 1.5, "at 7° from c": 3.5}, "electron_density_of_states_mass_mₑ": 2.5, "effective_density_of_conduction_states_at_300_K_per_cm3": 1e+20, "distance_to_the_next_conduction_band_of_its_spin_eV": 0.03, "hole_mass_mₑ": 3.2, "hole_masses_by_direction_mₑ": {"along [101]": 1.5, "at 17° from [10−1]": 5.5, "along b": 11}, "hole_density_of_states_mass_mₑ": 3.8, "effective_density_of_valence_states_at_300_K_per_cm3": 1.8e+20, "distance_to_the_next_valence_band_of_its_spin_eV": 0.07}, "structure": {"cell": {"a": 8.962, "b": 10.135, "c": 6.791, "beta": 98.37}, "sites": [["Cs", "2a", 0, 0, 0], ["Cr", "2b", 0, 0.5689, 0.5], ["P", "4c", 0.1958, 0.2203, 0.5734], ["Se", "4c", 0.1394, 0.3965, 0.7304], ["Se", "4c", 0.1589, 0.5917, 0.223], ["Se", "4c", 0.1836, 0.7389, 0.6823], ["S", "2b", 0, 0.0968, 0.5]], "relaxed_in": "r²SCAN+rVV10", "starting_structure": "a calculated one from the Open Quantum Materials Database"}, "ground_state": {"method": "r²SCAN+rVV10", "program": "dft", "energy_above_hull_meV_per_atom": 4, "magnetic_order": "antiferromagnetic"}, "notes_on_the_results": {"notes": ["The magnetic cell is twice as large as the crystal's primitive cell. That folds the bands, so the next band can be the same one, brought from another wavevector."]}, "run_times": {"this_property": ["r²SCAN+rVV10 single point with band energies, 6 runs (22 atoms, 72 k-points, spin-polarised): from 32 s (bands at 32 k-points) to 6.9 min (bands at 260 k-points) on 16 vCPUs, summing to 18 min.", "BoltzTraP2, band interpolation and Boltzmann transport (22 atoms, 20 bands, 602 irreducible k-points): 18 s on 4 vCPUs (Intel Xeon).", "Together these used 4.8 vCPU-hours."]}}